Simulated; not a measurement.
{"formula": "ZnGaAsS", "space_group": "R3m", "property": "point defect", "of": {"defect": "interstitial H"}, "method": {"name": "HSE06 supercell at one k-point, with the atoms held where r²SCAN left them after a search in PBEsol, and corrected for its size", "program": "VASP 6.6.1, with our DFT code for the band gap and the permittivities, and pydefect 0.10.1 for the correction", "known_error": "Hydrogen's levels were 0.09 eV from measured ones on average in eight semiconductors."}, "notes": ["Charges from +1 to −1 were calculated, in a supercell of 48 atoms whose images lie 10.4 Å apart. There, at one mean-value k-point, away from Γ, VASP relaxed twelve defect structures with PBEsol, and then, with r²SCAN, the best at each charge that the defect held. A relaxation stops, often at its first step in the second functional, once it is predicted to gain under 4 meV more in the first or 8 meV in the second, and that gain is counted. One that runs out of steps may have up to 50 meV left. The size correction (after Kumagai and Oba) uses a static permittivity of 10.7 to 11.1 by axis.", "Only its likeliest places were calculated, so a lower one may have been missed. Only the nearest neighbours are listed, so longer bonds may be left out.", "The remaining notes are on the crystal's structure and ground state.", "The gap in r²SCAN is typically 20 to 30% too narrow, by our tests."], "structure": {"cell": {"a": 3.922, "c": 19.163}, "sites": [["Zn", "3a", 0, 0, 0], ["Ga", "3a", 0, 0, 0.4974], ["As", "3a", 0, 0, 0.8732], ["S", "3a", 0, 0, 0.3748]], "relaxed_in": "r²SCAN", "starting_structure": "a calculated one, made by putting other elements into a structure from the Materials Project or the Crystallography Open Database and relaxing it with the learned potential PET-OMat"}, "values": {"host_band_gap_eV": 1.92, "stable_charges": [1, -1], "transition_levels": [{"charges": "+1/-1", "above_valence_band_eV": 1.23, "below_conduction_band_eV": 0.69}]}, "ground_state": {"method": "r²SCAN", "program": "our DFT code", "energy_above_hull_meV_per_atom": 40, "magnetic_order": "none"}, "notes_on_the_results": {"notes": ["VASP then ran HSE06 on four of the defect's structures and on the perfect cell, with the atoms held. Those are the states that were stable in r²SCAN or might become so, and the hybrid hasn't tested any other charge. The valence-band top is the perfect cell's highest level, moved by r²SCAN's step from its k-point to the true top, and the gap of 1.9 eV is HSE06's by our DFT code.", "As the Fermi level rises through the gap, the defect's charge goes from +1 to −1. (+1/−1) lies 1.23 eV above the valence-band top and 0.69 eV below the conduction-band bottom. It takes more than one electron at once (negative U), and there the charge 0 lies 0.68 eV higher by a hydrogen-like estimate.", "Counting from the valence-band top, the study from r²SCAN's energies, in the same gap, has (+1/−1) at 1.12 eV.", "At a charge of +1, it has 1 As at 1.55 Å. At a charge of −1, it has 1 Zn at 1.76 Å and 1 Ga at 1.80 Å."]}, "run_times": {"this_property": ["Our DFT code, r²SCAN single point (4 atoms, 108 k-points): 7 s on 4 vCPUs (Intel Xeon).", "Our DFT code, HSE06 single point with band energies (4 atoms, 196 k-points, bands at 1 k-point): 32 s on 16 vCPUs (AMD EPYC).", "Our DFT code, r²SCAN single point with band energies (4 atoms, 256 k-points, bands at 4 k-points): 6 s on 4 vCPUs (AMD EPYC).", "Our DFT code, r²SCAN DFPT Γ-point phonons, permittivity and Born charges with their ground state (4 atoms, 256 k-points, 864-point k-mesh for the density and further k-points of its own for the field's response): 91 s on 4 vCPUs (AMD EPYC).", "pydefect, finite-size charge corrections, 18 runs: 2 to 4 s each on 4 vCPUs, summing to 49 s.", "Its runs, timed or not, include those on the perfect crystal, and the semilocal search for the defect's structures."]}}